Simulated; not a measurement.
{"formula": "MgGa2Te4", "space_group": "I422", "property": "refractive index and optical absorption", "method": {"name": "r²SCAN+rVV10 by independent particles, moved to HSE06's gap, without excitons, local fields, phonons or spin–orbit coupling", "program": "dft", "known_error": "In our test on PbTe, whose gap spin–orbit coupling nearly closes, this method falsely made it a solar cell of 28% efficiency."}, "notes": ["If p, d or f levels of Te form a band edge, spin–orbit coupling mixes them, which can brighten a weak or forbidden transition, though not one that parity forbids, and can shrink the spread between polarisations."], "caution": "Some of these results are doubtful; see the notes after them.", "structure": {"cell": {"a": 7.878, "c": 6.623}, "sites": [["Mg", "2a", 0, 0, 0], ["Ga", "4c", 0, 0.5, 0], ["Te", "8j", 0.1835, 0.6835, 0.25]], "relaxed_in": "r²SCAN+rVV10", "starting_structure": "a guess, made by putting other elements into another crystal's structure, and relaxing or resizing it with learned potentials"}, "values": {"refractive_index_at_long_wavelengths": 3.6, "electronic_permittivity": 12.9, "refractive_index_at_589_nm": 4.28, "refractive_index_at_589_nm_by_polarisation": {"across c": 3.84, "along c": 5.1}, "birefringence_at_long_wavelengths": 0.363, "birefringence_at_589_nm": 1.258, "abbe_number": null, "onset_of_direct_absorption_at_1_per_μm_eV": 0.63, "onset_above_band_gap_eV": 0.43, "onset_of_direct_absorption_at_10_per_μm_eV": 1.78, "direct_absorption_at_589_nm_per_μm": 22, "efficiency_of_an_ideal_solar_cell_0.5_μm_thick_by_direct_absorption_percent": 1.2}, "ground_state": {"method": "r²SCAN+rVV10", "program": "dft", "energy_above_hull_meV_per_atom": 172, "magnetic_order": "none"}, "notes_on_the_results": {"notes": ["Spin–orbit coupling takes much of HSE06's gap, so this spectrum, which lacks it, may be far from the real one.", "Every transition is moved up by 0.01 eV, which makes the least direct gap 0.22 eV, as in HSE06. That is also its band gap, to within 0.02 eV.", "The transition across r²SCAN+rVV10's least direct gap, at Γ, is weak: its Kane energy 2|p|²/m is 0.79 eV, as a mean over polarisations (0.00 across c and 2.4 along c). The first transition at that point whose mean Kane energy is 1 eV or more lies 0.62 eV higher.", "Direct absorption that is under 1 per μm, but can still matter in a thick piece, begins at the least direct gap of 0.22 eV.", "Some polarisation reaches 1 per μm at 0.60 eV, and at 1.48 eV all of them do, a spread of 0.88 eV. By axis, it is first reached at 0.60 eV across c and 1.48 eV along c.", "Up to 7 eV, the mean ε₂, smoothed by 0.1 eV, has a peak of 17 at 3.0 eV.", "Light of 589 nm lies above the direct gap, so the index there is the real part of a complex one, which we haven't tested and which can change fast with the wavelength. The mean index doesn't rise from 656 nm to 486, where it is 4.20 and 3.94, so it has no Abbe number.", "Sunlight (AM1.5G) offers 69.0 mA/cm² above the band gap of 0.20 eV, of which a film 500 nm thick on a mirror, with no reflection at its front, absorbs 59.3. With only the radiative loss of a perfect absorber with that gap, a film's efficiency would be 1.2%.", "Spin–orbit coupling, which is left out, leaves little or no band gap, and may move the onsets too. A solar cell's efficiency could be far from this one.", "The onsets share the error of HSE06's gap. In our tests on 27 semiconductors to which it gave under 1 eV, HSE06 missed the measured gap by 0.2 eV on average.", "The remaining notes are on the crystal's structure and ground state.", "The crystal lies 172 meV per atom above another structure of this formula, one built by analogy with a form of ZnGa₂Te₄, in space group I-4.", "In r²SCAN+rVV10, a gap as narrow as this crystal's is often half the real one, or less."]}, "run_times": {"this_property": ["HSE06 single point with band energies, 3 runs (7 atoms, 5×5×5 k-mesh): from 38 s (bands at 3 k-points) to 43 s (bands at 4 k-points) on 16 vCPUs (Intel Xeon), summing to 2.0 min.", "r²SCAN+rVV10 single point with independent-particle optics (7 atoms, 192 k-points, 87 bands, k·p interpolation between the k-points): 2.0 min on 4 vCPUs (Intel Xeon).", "r²SCAN+rVV10 single point with independent-particle optics (7 atoms, 192 k-points, 1 k-point for the optics, 10 empty bands): 55 s on 4 vCPUs (Intel Xeon).", "Together these used 44 vCPU-minutes."]}}